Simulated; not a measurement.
{"formula": "RuP2", "space_group": "Pnnm", "property": "orbital make-up of the electronic states", "method": {"name": "r²SCAN, with Löwdin's projections of the states", "program": "our DFT code", "known_error": "In our tests on 61 crystals, our DFT code and VASP agreed within 0.05 eV on a centre and 1 point on a share nine times in ten, but another choice of orbitals often changes a share by 10 to 60% of itself, and typically moves a centre by 0.1 eV, or by 0.3 for an early metal's d and 0.7 for a metal's p."}, "notes": ["Our DFT code projects the states on free atoms' orbitals, made orthogonal by Löwdin's method, and our own script averages over energy, so counts and shares are approximate.", "A shell's centre is the mean energy of the middle 80% of its filled states, over all its element's atoms, and its marks are the means around their 10% and 90% points. Its count includes its share of the bonds, so a formally empty shell has one too.", "Energies are from the valence-band top, and states are counted down to −12 eV, or −17 for P 3p. A shell may have gaps between its marks, so its centre is a mean and needn't be a level. Weight in a distant band can pull a mark far out, and the centre too.", "The shares of the highest filled and the lowest empty state are means over any states that are degenerate with them. Those within 0.3 eV can differ, since a flatter band nearby can outweigh that state.", "The rest of the states lies in shells that aren't named, such as most elements' outer s, or in no orbital, as between the atoms. Most metals' empty p shells aren't projected on, so their neighbours' counts and shares take in part of that weight."], "values": {"filled_shells": {"Ru 4d": {"electrons_per_atom": 7.3, "centre_eV": -2.67, "lower_mark_eV": -6.1, "upper_mark_eV": -0.8}, "P 3p": {"electrons_per_atom": 3.3, "centre_eV": -3.74, "lower_mark_eV": -7.9, "upper_mark_eV": -0.9}}, "shares_within_0.3_eV_of_the_valence_band_top_percent": {"P 3p": 55, "Ru 4d": 39, "the rest": 6}, "shares_within_0.3_eV_of_the_conduction_band_bottom_percent": {"Ru 4d": 55, "P 3p": 42, "the rest": 3}, "shares_of_the_highest_filled_state_percent": {"P 3p": 77, "Ru 4d": 17, "the rest": 6}, "shares_of_the_lowest_empty_state_percent": {"Ru 4d": 57, "P 3p": 41, "the rest": 2}}, "structure": {"cell": {"a": 5.116, "b": 5.902, "c": 2.896}, "sites": [["Ru", "2a", 0, 0, 0], ["P", "4g", 0.1628, 0.3736, 0]], "relaxed_in": "r²SCAN", "starting_structure": "a measured one from the Crystallography Open Database"}, "ground_state": {"method": "r²SCAN", "program": "our DFT code", "energy_above_hull_meV_per_atom": 0, "magnetic_order": "none"}, "notes_on_the_results": {"notes": ["The remaining notes are on the crystal's structure and ground state.", "At its size, the gap in r²SCAN is typically 20 to 40% too narrow, by our tests, and can be under half the real one."]}, "run_times": {"this_property": ["Our DFT code, r²SCAN single point with density of states (6 atoms, 300 k-points, 2,090-point k-mesh for the density of states): 10 s on 16 vCPUs (AMD EPYC)."]}}